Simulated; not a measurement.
{"formula": "RuGe", "space_group": "P2_13", "property": "relaxed structure and ground state", "method": {"name": "rev-vdW-DF2", "program": "VASP 6.6.1", "in_general": "The crystal is relaxed with density functional theory in VASP, a plane-wave PAW code, using rev-vdW-DF2, a nonlocal van der Waals functional, with spin. DFT starts from a learned potential's guess (PET-MAD or PET-OMat) where that lies near the starting structure, and from the starting structure too where the guess goes far. A few collinear magnetic orders are tried wherever a moment survives, and the relaxation keeps the starting symmetry unless such an order lowers it. All this is at 0 K, for perfectly ordered crystals, without zero-point energy, spin–orbit coupling or a Hubbard U. VASP gives the energies, forces and stresses, and our own optimiser moves the atoms and the cell, with the stress corrected for the finite cutoff."}, "structure": {"cell": {"a": 4.869}, "sites": [["Ru", "4a", 0.3718, 0.3718, 0.3718], ["Ge", "4a", 0.6635, 0.6635, 0.6635]], "relaxed_in": "rev-vdW-DF2", "starting_structure": "a calculated one from the Materials Project", "before_relaxation": {"space_group": "P2_13", "cell": {"a": 4.857}, "sites": [["Ru", "4a", 0.3725, 0.3725, 0.3725], ["Ge", "4a", 0.664, 0.664, 0.664]]}}, "values": {"volume_Å3_per_atom": 14.43, "density_g_per_cm3": 10.0, "formation_energy_eV_per_atom": -0.241, "band_gap_eV": 0.13, "least_direct_gap_eV": 0.24, "magnetic_order": "none"}, "notes_on_the_results": {"notes": ["Relaxed RuGe: space group P2_13, 8 atoms in the primitive cell, 14.43 Å³ per atom, 10.00 g/cm³", "Neighbours: Ru has 7 Ge (1 at 2.46, 3 at 2.49 and 3 at 2.80 Å) and 6 Ru at 2.98 Å. Ge has 7 Ru (1 at 2.46, 3 at 2.49 and 3 at 2.80 Å). The shortest Ge–Ge distance is 3.03 Å.", "Formation energy: −0.241 eV per atom, from hcp Ru (space group P6_3/mmc) and Ge (space group Fd-3m).", "Magnetism: no moments survive from a start with parallel spins.", "Band gap (rev-vdW-DF2): 0.13 eV, indirect, from a point near k = (0.2, 0, 0) to a point near k = (0.26, 0.25, 0). The least direct gap is 0.24 eV, at a point near k = (0.28, 0.17, 0). Here k is in the reciprocal axes of the conventional cell."]}, "run_times": {"this_calculation": ["VASP, rev-vdW-DF2 single point, 3 runs (8 atoms): from 36 s (54 k-points, spin-polarised, light settings) to 51 s (256 k-points) on 16 vCPUs (Intel Xeon), summing to 2.2 min.", "The learned potential PET-OMat, finite-difference Hessian to precondition DFT's relaxation (8 atoms): 7 s on 4 vCPUs (AMD EPYC).", "VASP, rev-vdW-DF2 relaxation (8 atoms, 5×5×5 k-mesh, 3 steps): 83 s on 16 vCPUs (Intel Xeon).", "VASP, rev-vdW-DF2 single point with band energies (8 atoms, 250 k-points, bands at 162 k-points): 2.0 min on 16 vCPUs (Intel Xeon).", "Together these used 91 vCPU-minutes."]}}